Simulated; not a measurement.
{"formula": "LaNiPoO6", "space_group": "C2", "property": "relaxed structure and formation energy", "method": {"name": "r²SCAN+U (U = 2.4 eV on Ni)", "program": "our DFT code", "known_error": "On oxides and halides with a U in our tests, it missed measured formation enthalpies by 0.03 eV per atom and volumes by 1% on average."}, "notes": ["DFT took every step of the relaxation. No distortion of lower symmetry was looked for, except any that an order of spins or orbitals brings, so the crystal may be unstable against one.", "The values with spin–orbit coupling rest on a further run, with no atom moved and the spins started along c. All the others leave it out. In our tests on six compounds, our DFT code and VASP differed by 0.01 eV per atom on average in the coupling's effect on the formation energy.", "The hull is built from a list of measured and predicted phases of these elements, in the same method. Most of those were relaxed by a learned potential and then loosely by DFT, which in a few left the potential's cell as it was.", "The energies of the metals with a U, and of O₂, F₂ and Cl₂, each have a shift that is fitted to measured formation enthalpies.", "The density takes Po's mass number as 209.", "A label such as O1 counts that element's sites, in the structure's order.", "Our list of phases has no other structure of this formula, so none was compared.", "Nearly all the compounds of Po from which the hull is built are copies of like elements' compounds, so a missing competing phase is likelier than usual.", "Polonium has no stable isotope, so this crystal is radioactive.", "In our tests on oxides, the gap in r²SCAN with a U missed measured ones by 0.5 eV on average, and was about as often too wide as too narrow.", "r²SCAN+U can choose the wrong magnetic order, or give one to a crystal that really has none."], "caution": "Some of these results are doubtful; see the notes after them.", "values": {"formation_energy_eV_per_atom": -1.726, "energy_above_hull_meV_per_atom": 47, "band_gap_eV": 1.04, "gap_is_direct": false, "least_direct_gap_eV": 1.15, "density_g_per_cm3": 6.69, "volume_Å3_per_atom": 13.87, "magnetic_order": "ferromagnetic", "kind_of_order_is_decided_in_this_method": true, "net_moment_μB_per_formula_unit": 1.0, "formation_energy_with_spin_orbit_eV_per_atom": -1.647, "band_gap_with_spin_orbit_eV": 1.05, "dimensions_of_bonding": 3, "is_polar": true, "nearest_neighbours_Å": {"Ni–O": 1.88, "Po–O": 2.01, "La–O": 2.44}, "neighbours": {"La": "6 O (2 at 2.44, 2 at 2.45 and 2 at 2.47 Å) [LaO₆ octahedron, angles 85 to 100°]", "Ni": "6 O (2 at 1.88, 2 at 1.90 and 2 at 2.12 Å) [NiO₆ octahedron, uneven bonds, angles 83 to 96°]", "Po": "6 O (2 at 2.01 and 4 at 2.06 Å) [PoO₆ octahedron, angles 77 to 102°]", "O1": "1 Ni at 1.88 Å, 1 Po at 2.06 Å (Ni–O–Po 99°) and 1 La at 2.47 Å", "O2": "1 Po at 2.01 Å, 1 Ni at 2.12 Å (Po–O–Ni 94°) and 1 La at 2.44 Å", "O3": "1 Ni at 1.90 Å, 1 Po at 2.06 Å (Ni–O–Po 100°) and 1 La at 2.45 Å"}, "shortest_distances_of_other_pairs_Å": {"Ni–Po": 2.99, "La–Ni": 3.91, "La–Po": 3.97}, "lowest_mixture_of_other_formulas": [{"formula": "LaNiO3", "space_group": "R-3c", "share_of_atoms": 0.556, "formation_energy_eV_per_atom": -2.478, "structure_is_from": "the Materials Project"}, {"formula": "PoO2", "space_group": "Pbca", "share_of_atoms": 0.333, "formation_energy_eV_per_atom": -1.189, "structure_is_by_analogy": true}, {"formula": "O2", "share_of_atoms": 0.111}], "energy_above_that_mixture_meV_per_atom": 47}, "structure": {"cell": {"a": 5.344, "b": 8.847, "c": 5.283, "beta": 91.86}, "sites": [["La", "2a", 0, 0, 0], ["Ni", "2b", 0, 0.6746, 0.5], ["Po", "2b", 0, 0.3364, 0.5], ["O", "4c", 0.1326, 0.5193, 0.7067], ["O", "4c", 0.1857, 0.1931, 0.7335], ["O", "4c", 0.1754, 0.8215, 0.7]], "relaxed_in": "r²SCAN+U (U = 2.4 eV on Ni)", "before_relaxation": {"source": "a guess, made by putting other elements into another crystal's structure, with its cell estimated from like compounds, by learned potentials and a fit to DFT's volumes", "space_group": "C2", "cell": {"a": 5.23, "b": 9.04, "c": 5.227, "beta": 90.57}, "sites": [["La", "2a", 0, 0, 0], ["Ni", "2b", 0, 0.6718, 0.5], ["Po", "2b", 0, 0.3357, 0.5], ["O", "4c", 0.1251, 0.508, 0.7041], ["O", "4c", 0.1758, 0.1953, 0.7217], ["O", "4c", 0.1884, 0.8204, 0.6961]]}}, "notes_on_the_results": {"notes": ["Through its 6 O, La shares corners with 6 Ni and 6 Po. Through its 6 O, Ni shares edges with 3 Po, and corners with 6 La. Through its 6 O, Po shares edges with 3 Ni, and corners with 6 La.", "The formation energy is relative to double hcp La, Ni's fitted energy, simple cubic Po and O₂'s fitted energy.", "The PoO₂ in the mixture lies 73 meV per atom below a measured form, which is in space group Fm-3m (COD 1534201).", "The relaxed crystal is itself among the listed phases, one built by analogy with a form of LaNiTeO₆.", "Occupations of the d shells' natural orbitals, out of 1 for each spin, with U = 2.4 eV on Ni: Ni, majority 0.99 × 4, 0.59 and minority 0.99 × 3, 0.36, 0.23.", "The electrons with a U may settle in several states, and this is the lowest that a search found in this cell.", "The band gap is indirect, from a point near k = (0.2, 0, 0.04) to the zone-boundary point k = (0, 1, 0.5). Both edges of the gap belong to the majority spin. The least direct gap within one spin lies at the zone-boundary point k = (0, 1, 0.5). Here k is in the reciprocal axes of the conventional cell."]}, "run_times": {"relaxation_and_ground_state": ["Our DFT code, r²SCAN+U single point, 14 runs: from 19 s (9 atoms, 60 k-points, light settings) to 95 s (9 atoms, 72 k-points, spin-polarised) on 4 vCPUs (Intel Xeon), summing to 11 min.", "Our DFT code, r²SCAN+U single point, 6 runs (spin-polarised): from 21 s (36 atoms, 16 k-points, light settings) to 3.6 min (36 atoms, 96 k-points) on 16 vCPUs (Intel Xeon), summing to 8.6 min.", "Our DFT code, r²SCAN+U search for the lowest filling of the orbitals, 3 runs (9 atoms, 3×3×3 k-mesh, spin-polarised, light settings): 27 to 49 s each on 4 vCPUs (Intel Xeon), summing to 2.0 min.", "Our DFT code, r²SCAN+U relaxation (9 atoms, 144 k-points, spin-polarised, 24 steps): 9.7 min on 16 vCPUs (Intel Xeon).", "Our DFT code, r²SCAN+U single point with band energies, 3 runs (9 atoms, 384 k-points, spin-polarised): from 46 s (bands at 10 k-points) to 80 s (bands at 150 k-points) on 16 vCPUs (Intel Xeon), summing to 3.1 min.", "Our DFT code, r²SCAN+U single point with band energies (9 atoms, 60 k-points, bands at 17 k-points, spin-polarised): 77 s on 4 vCPUs (Intel Xeon).", "Our DFT code, r²SCAN+U+SOC single point with band energies (9 atoms, 60 k-points, bands at 17 k-points): 83 s on 16 vCPUs (Intel Xeon).", "Together these used 7.1 vCPU-hours."]}}